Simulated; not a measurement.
{"formula": "RbAgH2Br4", "space_group": "I222", "property": "band gap", "method": {"name": "HSE06, without phonons or spin–orbit coupling, but for the values that name the coupling", "program": "dft"}, "notes": ["Coordinates of k are in the reciprocal axes of the conventional cell."], "values": {"band_gap_eV": 4.29, "gap_type": "indirect", "valence_top_at": "zone-boundary point k = (0, 0, 1)", "conduction_bottom_at": "Γ", "least_direct_gap_eV": 4.48, "least_direct_gap_at": "Γ", "band_gap_with_spin_orbit_eV": 4.26}, "structure": {"cell": {"a": 6.295, "b": 7.946, "c": 8.5}, "sites": [["Rb", "2a", 0, 0, 0], ["Ag", "2c", 0, 0, 0.5], ["H", "4j", 0, 0.5, 0.1803], ["Br", "8k", 0.2014, 0.3563, 0.8109]], "relaxed_in": "r²SCAN+rVV10", "starting_structure": "a calculated one from the Alexandria database"}, "ground_state": {"method": "r²SCAN+rVV10", "program": "dft", "energy_above_hull_meV_per_atom": 24, "band_gap_eV": 3.39, "magnetic_order": "none"}, "notes_on_the_results": {"notes": ["The gap with spin–orbit coupling is HSE06's, less the 0.03 eV that the coupling takes from the gap in r²SCAN on this structure."], "on_the_method": {"known_error": "In our tests on ten ionic halides to which it gave 4 to 6 eV, HSE06 was 1.1 to 2.6 eV narrower than the measured band gap."}}, "run_times": {"this_property": ["HSE06 single point with band energies (8 atoms, 3×3×3 k-mesh, bands at 7 k-points): 16 s on 16 vCPUs (Intel Xeon).", "r²SCAN single point, 2 runs (8 atoms): 12 s (45 k-points) and 19 s (192 k-points) on 4 vCPUs (Intel Xeon).", "r²SCAN single point with band energies, 3 runs (8 atoms, 45 k-points): from 11 s (bands at 15 k-points) to 20 s (bands at 23 k-points) on 4 vCPUs (Intel Xeon), summing to 48 s.", "r²SCAN+SOC single point with band energies (8 atoms, 45 k-points, with a search for the band edges over many further k-points): 37 s on 16 vCPUs (Intel Xeon).", "Together these used 19 vCPU-minutes.", "Of these, the runs added for a study of the band edges with spin–orbit coupling (methods run: r²SCAN, r²SCAN+SOC) used 15 vCPU-minutes.", "A calculation may also rest on runs that weren't added for it."]}}